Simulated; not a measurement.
{"property": "capture of carriers at a defect's level", "host": "monoclinic HfO₂", "formula": "HfO2", "space_group": "P2_1/c", "defect": "S on a site of O next to a vacancy of Hf", "symbol": "S_O–v_Hf", "level": "(-1/-2)", "lies_on": "site 2 of O's 2 kinds (3 Hf at a mean 2.08 Å in the crystal)", "series": ["Capture at the levels of S_O–v_Hf in monoclinic HfO₂", "Capture at the (-1/-2) level of S_O in monoclinic HfO₂, alone and with a neighbouring defect", "Capture at the (-1/-2) level of v_Hf in monoclinic HfO₂, alone and with a neighbouring defect"], "method": "Every value is calculated by DFT, and not measured, in our plane-wave PAW DFT code. Each is under its method's name: the screened hybrid HSE06; DD-r²SCAN, which is r²SCAN with a share of 1/ε∞ = 0.22 of unscreened exact exchange; the middle-range hybrid HISS; or plain r²SCAN, whose gap is too narrow. The cell has 144 sites, on r²SCAN's lattice, with one mean-value k-point and smooth cutoffs centred on 510 eV (HSE06 and HISS) and 540 eV (DD-r²SCAN and r²SCAN). Each charge's start came from a search of many sites, shapes and spins in r²SCAN and HSE06, on an earlier build. HSE06 relaxed those starts. To find two states that a downhill path joins, one charge's structure is then given the other charge and relaxed. Each method relaxed both states at those spins, and followed each along the line through the minima, with closed shells kept unpolarised. Lower electronic states were searched for at both minima's structures, and not at the other points. The points take a looser SCF tolerance than the default, which moved a test's energy by under 0.2 meV. Where the carrier leaves its orbital on the defect, the difference of the two curves is extended as a straight line. Levels have Kumagai and Oba's correction (Phys. Rev. B 89, 195205), and count from that method's own band edges. The ions beyond the cell are added, as a second vibration that a point charge displaces, to the relaxation energies, Huang–Rhys factors, light, barriers and cross-sections. Cross-sections follow Alkauskas, Yan and Van de Walle (Phys. Rev. B 90, 075202), on each method's anharmonic curves. All take HSE06's electron–phonon coupling with the bands within 26 meV of the edge, uncorrected for the cell's charge, and a point charge's Sommerfeld factor at HSE06's harmonic mean mass. That analysis is by our own code. There is no spin–orbit coupling, dispersion term, vibrational entropy or narrowing of the gap by vibrations.", "lab_check": {"result": "This kind missed most of the marks that were set before it was compared with measurements. Only its levels passed. The figures are HSE06's, mostly for Si, Ge and GaN, and no gate oxide or silicon nitride was checked.", "levels": "Passed in HSE06 and DD-r²SCAN, and missed in the other two. 55 of 57 were found, and missed by 0.13 eV on average (10% of the gap), and by up to 0.67. DD-r²SCAN's missed by 0.13, HISS's by 0.18 and r²SCAN's by 0.28. Differences within a host missed by 0.14 eV, which is 90% of their mean size, though those over 0.2 eV had the right sign in 93% of pairs. The only three in oxides (Ga₂O₃ and ZnO) were all about 0.4 eV too shallow (34 to 71% of their depth). HSE06's gaps of GaN and AlN are 8% too narrow, and the other hybrids' 5 to 16% too wide. Oxides' gaps may be further off.", "relaxation_energies": "Missed. 20 were too large by 0.17 eV on average (53% of the measured mean), as an offset and not a factor, and the other hybrids' were larger still. In GaN about 0.07 eV of that comes from how the measured ones are defined. Changes within a host were good to 28%, and those over 0.1 eV had the right sign in 96% of pairs. Ten phonon energies were 37% too low, largely as they leave out the ions beyond the cell.", "light": "Missed. All 16 energies were too low, by 0.45 eV on average (17%; DD-r²SCAN's missed by 12% and HISS's by 11%) and by up to 1.3 in ZnO, though changes over 0.2 eV within a host all had the right sign. Ten widths in GaN were within 11% on average, but their order was unreliable.", "cross_sections": "Missed badly. 30 of 44 got a value. The 16 that release under three times their relaxation energy were off by a median factor of 10, and by up to 10⁵. The other 14 were off by a median factor of about 6,000, and by up to 10¹⁰ or more, nearly all too low, as were all 7 at attractive centres.", "barriers": "Missed. The cross-sections' own had a value for only 11, which missed by 0.02 eV on average, or as much as their size. Of the 16 classical barriers on the curves, 8 were under 0.1 eV, and the rest were 0.12 to 2.3 eV. So a high barrier or a small cross-section here doesn't show that the real capture is slow."}, "known_error": "A random sample, of 69 levels of 25 defects, was repeated in HSE06 in a cell about twice as large, at one k-point. In gaps over 2 eV the levels moved by 0.3% of the gap on average, the relaxation energies by 1.5% of their mean and the barriers by 5% of theirs. In narrower gaps those were 1.3%, 7% and 27%, the last mostly in a few cases. Cross-sections typically moved under twofold, but at worst by over 10⁵ (in Ge). By the later, fuller set of those repeats, about one in nine distances between the minima, and one in seven Huang–Rhys factors, moved by 10% or more. Searching 26 crossings in all coordinates changed their barriers by about 20% of their mean, and lowered 5 by over 0.1 eV. In a small cell, VASP's HSE06 repeated 172 sums of the two relaxation energies to 0.3% of their mean in the wider gaps, and to 0.5% in the narrower. In one more it ended in another electronic state, and was 55% higher. A barrier that rests on an extended curve is rough. Searching 61 defects again, with three times the random moves, found a lower state at 7 of their 183 stable charges (4%).", "definitions": "Q is the mass-weighted distance along the straight line from the higher charge's minimum (x = 0) to the lower's (x = 1). A charge's relaxation energy is its energy at the other's structure above its own minimum. Its phonon energy is from the cell's curvature along Q about that minimum, and its Huang–Rhys factor counts the phonons in its relaxation. A barrier on the curves is the least classical energy at which the two states meet, with the carrier at its band's edge. Tunnelling or a crossing off the line can make a real activation energy far lower, and a repulsive centre's field adds to it. Marcus's is (released − λ)²/4λ, for the mean relaxation energy λ, where the two are within twofold. A capture is inverted if it releases more than the final charge's relaxation energy. Light's energies are vertical ones, between the level and that band's edge. They're given where they lie in the gap and both charges keep the carrier on the defect, and don't show that it glows. A width is at half height, for a Gaussian. It takes one vibration along the line for all those in the cell, and so is narrower than they would give wherever soft and stiff ones both take part. A cross-section is for direct capture by many phonons alone, into one final structure, and is the coefficient over √(3kT/m), with the density-of-states mass. It leaves out capture through excited or hydrogen-like states, other vibrations, Auger capture and light, so a real one can be far larger. The carrier is taken to be in its band, though many oxides trap holes by themselves. A host's atom between the sites, with an empty site beside it, has sometimes just swung aside by about 1 Å, with its bonds whole. A small v is a vacancy.", "notes_with_values_in_HSE06_unless_they_name_another_method": ["In this host HSE06 traps a hole with no defect, about 0.11 eV from its band's edge. So a defect binds one only by as much as its level is deeper than that.", "Some of these results are doubtful; see the notes after them."], "band_gap_eV": {"HSE06": 5.72, "DD-r²SCAN": 6.58, "HISS": 6.58, "r²SCAN": 4.59}, "level_above_valence_band_eV": {"HSE06": 2.95, "DD-r²SCAN": 3.42, "HISS": 3.55, "r²SCAN": 2.2}, "distance_between_the_minima_u½Å": {"HSE06": 3.77, "DD-r²SCAN": 3.76, "HISS": 3.82, "r²SCAN": 3.67}, "longest_move_of_an_atom_Å": {"HSE06": 0.45, "DD-r²SCAN": 0.45, "HISS": 0.46, "r²SCAN": 0.43}, "part_of_each_relaxation_energy_from_ions_beyond_the_cell_eV": 0.28, "states": [{"charge": -1, "net_spin_μB": 1, "structure_in_HSE06": "One S lies 0.98 Å from a 7-fold site of Hf, with 1 O at 1.61 Å and 2 Hf at 2.77 to 3.29 Å. A 3-fold site of O is empty, 1.27 Å from the S.", "relaxation_energy_eV": {"HSE06": 1.36, "DD-r²SCAN": 1.39, "HISS": 1.46, "r²SCAN": 1.21}, "phonon_energy_meV": {"HSE06": 27, "DD-r²SCAN": 27, "HISS": 27, "r²SCAN": 26}, "Huang_Rhys_factor": {"HSE06": 44.0, "DD-r²SCAN": 44.0, "HISS": 47.0, "r²SCAN": 39.0}}, {"charge": -2, "net_spin_μB": 0, "structure_in_HSE06": "One S lies 0.97 Å from a 3-fold site of O, with 1 O at 1.68 Å and 2 Hf at 2.63 to 2.84 Å. A 7-fold site of Hf is empty, 1.40 Å from the S.", "relaxation_energy_eV": {"HSE06": 1.69, "DD-r²SCAN": 1.71, "HISS": 1.79, "r²SCAN": 1.55}, "phonon_energy_meV": {"HSE06": 30, "DD-r²SCAN": 30, "HISS": 30, "r²SCAN": 29}, "Huang_Rhys_factor": {"HSE06": 51.0, "DD-r²SCAN": 51.0, "HISS": 53.0, "r²SCAN": 47.0}}], "electron_capture": {"reaction": "S_O–v_Hf(-1) + e⁻ → S_O–v_Hf(-2)", "centre": "repulsive", "energy_released_eV": {"HSE06": 2.77, "DD-r²SCAN": 3.16, "HISS": 3.02, "r²SCAN": 2.38}, "Marcus's_barrier_eV": {"HSE06": 0.26, "DD-r²SCAN": 0.42, "HISS": 0.3, "r²SCAN": 0.18}, "emitted_light_eV": {"HSE06": 1.08, "DD-r²SCAN": 1.45, "HISS": 1.24, "r²SCAN": 0.83}, "its_width_at_0_K_eV": {"HSE06": 0.6, "DD-r²SCAN": 0.6, "HISS": 0.61, "r²SCAN": 0.57}, "absorbed_light_that_frees_the_carrier_eV": {"HSE06": 4.13, "DD-r²SCAN": 4.55, "HISS": 4.49, "r²SCAN": 3.59}, "doubts_on_the_cross_section": "With the coupling at S_O–v_Hf(-1) instead, HSE06 gives 1.7e-19 cm².", "direct_multiphonon_cross_section_at_300_K_cm²": {"HSE06": 3.9e-18, "DD-r²SCAN": 1.2e-19, "HISS": 1.2e-18, "r²SCAN": 2e-17}, "its_range_among_the_hybrids_in_decades": 1.5, "in_HSE06": {"coupling_eV_per_u½Å": 0.039, "coupling_taken_at": "S_O–v_Hf(-2)", "Sommerfeld_factor_at_300_K": 0.009, "coefficient_at_300_K_cm³_per_s": 3.7e-11, "cross_section_cm²": {"150 K": 2e-19, "450 K": 2.2e-17}, "its_activation_energy_near_300_K_eV": 0.11}}, "hole_capture": {"reaction": "S_O–v_Hf(-2) + h⁺ → S_O–v_Hf(-1)", "centre": "attractive", "energy_released_eV": {"HSE06": 2.95, "DD-r²SCAN": 3.42, "HISS": 3.55, "r²SCAN": 2.2}, "barrier_rests_on_an_extended_curve_in": "HSE06, DD-r²SCAN, HISS and r²SCAN", "Marcus's_barrier_eV": {"HSE06": 0.34, "DD-r²SCAN": 0.56, "HISS": 0.57, "r²SCAN": 0.12}, "emitted_light_eV": {"HSE06": 1.59, "DD-r²SCAN": 2.03, "HISS": 2.09, "r²SCAN": 0.99}, "its_width_at_0_K_eV": {"HSE06": 0.48, "DD-r²SCAN": 0.48, "HISS": 0.49, "r²SCAN": 0.45}, "absorbed_light_that_frees_the_carrier_eV": {"HSE06": 4.64, "DD-r²SCAN": 5.13, "HISS": 5.34, "r²SCAN": 3.75}, "doubts_on_the_cross_section": "With the coupling at S_O–v_Hf(-2) instead, HSE06 gives 4.9e-23 cm². An attractive centre often captures much faster through its hydrogen-like states.", "direct_multiphonon_cross_section_at_300_K_cm²": {"HSE06": 2.9e-20, "DD-r²SCAN": "under 1e-24", "HISS": "under 1e-24", "r²SCAN": 4.2e-17}, "in_HSE06": {"coupling_eV_per_u½Å": 0.0097, "coupling_taken_at": "S_O–v_Hf(-1)", "Sommerfeld_factor_at_300_K": 30.0, "coefficient_at_300_K_cm³_per_s": 1.9e-13, "cross_section_cm²": {"150 K": 5.1e-21, "450 K": 2.3e-19}, "its_activation_energy_near_300_K_eV": 0.11}}, "agreement_between_methods": {"the_level_lies": {"in the gap's upper half": "HSE06, DD-r²SCAN and HISS", "in the gap's lower half": "r²SCAN"}, "the_lower_barrier_on_the_curves_is": {"the electron's": "HSE06, DD-r²SCAN, HISS and r²SCAN"}, "the_electron's_capture_is": {"inverted": "HSE06, DD-r²SCAN, HISS and r²SCAN"}, "the_hole's_capture_is": {"inverted": "HSE06, DD-r²SCAN, HISS and r²SCAN"}, "range_of_λ_among_the_hybrids_as_percent_of_its_mean": 7}, "atoms_in_HSE06": {"orbital_that_takes_the_carrier": "By Löwdin's projections at x = 0.5 and one k-point, which can make like atoms differ, it has 56% on S1 (mostly p), 12% on O3 (mostly p) and 10% on O1 (mostly p), and 1% on the half of the atoms that is furthest from the defect.", "bonds_and_near_distances_that_change_most_Å_from_-1_to_-2": ["S1–O3 2.37 → 2.83", "Hf1–S1 3.293 → 2.844", "Hf4–S1 3.826 → 3.481", "Hf2–S1 2.770 → 2.635", "Hf2–O2 2.166 → 2.266", "Hf3–S1 3.445 → 3.534", "Hf2–O8 2.244 → 2.315"], "columns": "atom | place at x = 0, in Å from the defect's middle | move to x = 1, in Å | moments at x = 0 and 1, in μB | Bader charges likewise", "nearest_atoms": ["S1 | -0.38 0.48 -0.18 | 0.38 -0.20 -0.12 | 0.58 0.00 | 0.54 -0.04", "O1 | -0.02 1.94 -0.74 | 0.06 -0.05 -0.01 | 0.10 0.00 | -1.32 -1.28", "Hf1 | 1.63 -2.09 -0.62 | -0.01 0.06 -0.02 | 0.01 0.00 | 2.73 2.70", "Hf2 | 1.09 0.27 2.16 | -0.09 0.02 -0.02 | 0.01 0.00 | 2.69 2.67", "O2 | 2.47 -0.95 1.01 | 0.07 -0.01 0.02 | 0.00 0.00 | -1.44 -1.44", "O3 | -0.57 1.31 2.03 | -0.10 -0.07 0.26 | 0.17 0.00 | -1.23 -1.29", "O4 | -0.20 -2.94 -0.72 | 0.00 0.03 -0.01 | 0.00 0.00 | -1.37 -1.37", "O5 | -0.03 -1.35 2.70 | 0.02 -0.05 -0.01 | 0.00 0.00 | -1.38 -1.37", "O6 | -2.12 -1.02 -1.68 | 0.00 -0.01 -0.03 | 0.01 0.00 | -1.34 -1.34", "O7 | 0.82 -1.33 -2.40 | 0.10 -0.17 -0.19 | 0.03 0.00 | -1.37 -1.37", "Hf3 | -0.96 2.73 -2.72 | 0.01 -0.03 0.03 | 0.01 0.00 | 2.77 2.77", "Hf4 | 2.00 0.18 -3.16 | -0.01 -0.02 0.01 | 0.01 0.00 | 2.77 2.76", "O8 | 2.26 -0.87 3.70 | -0.01 0.00 0.01 | 0.00 0.00 | -1.42 -1.42"]}, "curves_in_HSE06": {"columns": "x | Q in u½Å | the cell's energy in eV above its own minimum, of S_O–v_Hf(-1) | of S_O–v_Hf(-2). Brackets mark a point that the curve leaves out, as one charge's electrons are changing their state there or before it, and a dash one that wasn't obtained.", "points": ["-1.41 | -5.30 | 2.568 | –", "-1.04 | -3.90 | 1.400 | (4.889)", "-0.69 | -2.59 | 0.609 | (3.716)", "-0.34 | -1.30 | 0.149 | 2.473", "0.00 | 0.00 | 0.000 | 1.402", "0.25 | 0.94 | 0.074 | 0.800", "0.50 | 1.88 | 0.289 | 0.360", "0.75 | 2.83 | 0.634 | 0.091", "1.00 | 3.77 | 1.074 | 0.000", "1.31 | 4.94 | (1.688) | 0.145", "1.63 | 6.14 | (2.519) | 0.609", "1.94 | 7.33 | – | 1.415", "2.26 | 8.52 | – | 2.626"]}, "host_crystal": {"primitive_cell_Å": ["5.1136 0.0000 -0.0068", "0.0000 5.1816 0.0000", "-0.8647 0.0000 5.2237"], "supercell_matrix": [[-1, 2, -1], [1, 2, 1], [2, -1, -1]], "nearest_image_Å": 12.4, "means_over_directions_in_r²SCAN": {"optical_permittivity": 4.55, "static_permittivity": 17.6, "mean_longitudinal_optical_phonon_meV": 83}, "masses_of_one_band_and_valley_in_HSE06": {"electron": {"density_of_states": 1.6, "harmonic_mean": 1.3}, "hole": {"density_of_states": 3.1, "harmonic_mean": 2.7}}}, "notes_on_the_results": {"notes_with_values_in_HSE06_unless_they_name_another_method": ["S_O–v_Hf(-1) is never the lowest charge (a negative U), by at least 0.39 eV: 0 and -2 are equal at 3.34 eV from the valence band's edge.", "The search for starts, in HSE06 or r²SCAN, met a state well under its own lowest S_O–v_Hf(-2), at this charge or another, in which the host had rearranged further or another defect had formed. That state wasn't taken as a start."]}, "run_times": ["HSE06 relaxation and search for lower electronic states in our DFT code, 3 runs (143 atoms): 29 to 47 s each on one H100.", "HSE06 in our DFT code: both charges' relaxations, the points of both curves, and the searches for lower electronic states (143 atoms): 233 s on one H100.", "HSE06 relaxation of the perfect supercell, and band edges in the primitive cell, in our DFT code (144 atoms): 19 s on one H200.", "HSE06 electron–phonon couplings with the band edges in our DFT code (143 atoms): 157 s on one H100.", "DD-r²SCAN in our DFT code: both charges' relaxations, the points of both curves, and the searches for lower electronic states (143 atoms): 295 s on one H100.", "DD-r²SCAN relaxation of the perfect supercell, and band edges in the primitive cell, in our DFT code (144 atoms): 17 s on one H200.", "HISS in our DFT code: both charges' relaxations, the points of both curves, and the searches for lower electronic states (143 atoms): 287 s on one H100.", "HISS relaxation of the perfect supercell, and band edges in the primitive cell, in our DFT code (144 atoms): 49 s on one H200.", "r²SCAN in our DFT code: both charges' relaxations, the points of both curves, and the searches for lower electronic states (143 atoms): 1,461 s on 32 vCPUs (Intel Xeon 6975P-C).", "r²SCAN relaxation of the perfect supercell, and band edges in the primitive cell, in our DFT code (144 atoms): 20 s on 32 vCPUs (AMD EPYC)."]}